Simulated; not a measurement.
{"formula": "Ru2FeGa", "space_group": "Fm-3m", "property": "orbital make-up of the electronic states", "method": {"name": "r²SCAN, with Löwdin's projections of the states", "program": "our DFT code", "known_error": "In our tests on 61 crystals, our DFT code and VASP agreed within 0.05 eV on a centre and 1 point on a share nine times in ten, but another choice of orbitals often changes a share by 10 to 60% of itself, and typically moves a centre by 0.1 eV, or by 0.3 for an early metal's d and 0.7 for a metal's p."}, "notes": ["Our DFT code projects the states on free atoms' orbitals, made orthogonal by Löwdin's method, and our own script averages over energy, so counts and shares are approximate.", "A shell's centre is the mean energy of the middle 80% of its filled states, over all its element's atoms, and its marks are the means around their 10% and 90% points. Its count includes its share of the bonds, so a formally empty shell has one too.", "Energies are from the Fermi level, and states are counted down to −12 eV, or −17 for Ga 4s and Ga 4p. A shell may have gaps between its marks, so its centre is a mean and needn't be a level. Weight in a distant band can pull a mark far out, and the centre too.", "Densities of states are of both spins, and are converged to about 5%, except beside narrow peaks and in dips. Those at the Fermi level are averaged over about 0.1 eV, so beside a steep edge they take in its tail.", "The rest of the states lies in shells that aren't named, such as most elements' outer s, or in no orbital, as between the atoms. Most metals' empty p shells aren't projected on, so their neighbours' counts and shares take in part of that weight.", "The remaining notes are on the crystal's structure and ground state.", "r²SCAN can give a metal moments that are too large, or that the real one lacks, and can choose the wrong order."], "caution": "The crystal's structure or ground state is in some doubt; see the notes after the results.", "structure": {"cell": {"a": 5.952}, "sites": [["Ru", "8c", 0.25, 0.25, 0.25], ["Fe", "4a", 0, 0, 0], ["Ga", "4b", 0.5, 0.5, 0.5]], "relaxed_in": "r²SCAN", "starting_structure": "a calculated one from the Materials Project"}, "values": {"filled_shells": {"Ru 4d": {"electrons_per_atom": 7.4, "centre_eV": -2.53, "lower_mark_eV": -5.1, "upper_mark_eV": -0.6}, "Fe 3d": {"electrons_per_atom": 6.4, "centre_eV": -3.63, "lower_mark_eV": -5.2, "upper_mark_eV": -1.6}, "Ga 4s": {"electrons_per_atom": 1.1, "centre_eV": -7.44, "lower_mark_eV": -9.0, "upper_mark_eV": -2.6}, "Ga 4p": {"electrons_per_atom": 2.3, "centre_eV": -3.84, "lower_mark_eV": -6.1, "upper_mark_eV": -1.4}}, "states_at_the_fermi_level_per_eV_per_atom": 0.65, "mean_states_per_eV_per_atom_in_ranges_from_the_fermi_level": {"−1.5 to 0 eV": 0.86, "−0.3 to 0 eV": 0.68, "0 to 0.3 eV": 0.49, "0 to 1.5 eV": 0.79}, "shares_at_the_fermi_level_percent": {"Ru 4d": 78, "Fe 3d": 13, "Ga 4p": 4, "Ga 4s": 1, "the rest": 4}, "states_at_the_fermi_level_per_eV_per_atom_of_its_element": {"Ru 4d": 1.01, "Fe 3d": 0.33, "Ga 4s": 0.03, "Ga 4p": 0.11}}, "ground_state": {"method": "r²SCAN", "program": "our DFT code", "energy_above_hull_meV_per_atom": 0, "magnetic_order": "antiferromagnetic"}, "notes_on_the_results": {"notes": ["Within 1.5 eV of the Fermi level the density of states, per eV and atom and averaged over about 0.1 eV, is highest (1.62) at the lower end of that range. Within 1.5 eV of the Fermi level it is lowest (0.44) at +0.20 eV.", "The remaining notes are on the crystal's structure and ground state.", "In its magnetic order, a distortion strains the crystal by up to 0.2%, which is averaged out in the structure that is given."]}, "run_times": {"this_property": ["Our DFT code, r²SCAN single point with density of states (8 atoms, 10×10×10 k-mesh, 18×18×18 k-mesh for the density of states, spin-polarised): 38 s on 16 vCPUs (AMD EPYC)."]}}